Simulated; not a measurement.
{"formula": "CaNiSiN", "space_group": "P4/nmm", "property": "surface energy and work function", "of": {"face": "(0 0 1)", "termination": "CaN, with Si at 1.71 Å beneath it as cut"}, "method": {"name": "r²SCAN on a slab", "program": "dft", "known_error": "In our r²SCAN tests, work functions were 0.2 eV too low on average and up to 0.7 (37 faces of 16 crystals), and five elements' mean surface energies within 21% of measurement; compounds' are untested."}, "notes": ["The surface stress is rough: in our test on one face of a metal, it went from 0.8 to 1.9 N/m with the mesh and the thickness.", "The cut breaks 15.5 Ca–N (2.40 Å) bonds per nm², for the two new faces together.", "The slab is bare and stoichiometric. A learned potential (PET-OMat) chose its cut and starting positions, from which r²SCAN relaxed it. A reconstruction may have been missed, and no other thickness was tried."], "values": {"surface_energy_J_per_m2": 0.93, "work_function_eV": 2.08, "tensile_surface_stress_averaged_over_directions_N_per_m": 2.2, "outer_atoms_move_out_from_slab_middle_A": {"N": 0.0, "Ca": -0.03}}, "structure": {"origin_choice": 2, "cell": {"a": 3.592, "c": 8.622}, "sites": [["Ca", "2c", 0.25, 0.25, 0.3636], ["Ni", "2a", 0.75, 0.25, 0], ["Si", "2c", 0.25, 0.25, 0.8371], ["N", "2c", 0.25, 0.25, 0.6415]], "relaxed_in": "r²SCAN", "starting_structure": "a calculated one, made by putting other elements into a structure from the Materials Project or the Crystallography Open Database and relaxing it with the learned potential PET-OMat", "slab": {"atoms": 16, "thickness_A": 17.2, "surface_cell": {"a": 3.59, "b": 3.59, "gamma": 90.0}}}, "ground_state": {"method": "r²SCAN", "program": "dft", "energy_above_hull_meV_per_atom": 4, "magnetic_order": "none"}, "run_times": {"this_property": ["The learned potential PET-OMat, first guess at the structure, which DFT may not use (8 atoms): 6 s on 4 vCPUs (AMD EPYC).", "The learned potential PET-OMat, screening and relaxations of candidate slabs, 3 runs (at most 112 atoms): from 33 s (1 face) to 4.2 min (13 faces) on 16 vCPUs, summing to 5.5 min.", "r²SCAN relaxation in a fixed cell (16 atoms, 121 k-points, cell with vacuum, 4 steps): 24 s on 4 vCPUs (Intel Xeon 6975P-C).", "r²SCAN relaxation in a fixed cell, 2 runs (cell with vacuum, 5 steps): 35 s (24 atoms, 55 k-points) and 60 s (32 atoms, 44 k-points) on 16 vCPUs (Intel Xeon).", "r²SCAN single point, 4 runs: from 29 s (16 atoms, 256 k-points, cell with vacuum) to 99 s (8 atoms, 1,920 k-points) on 4 vCPUs (Intel Xeon), summing to 3.8 min.", "r²SCAN single point, 2 runs (cell with vacuum): 41 s (24 atoms, 112 k-points) and 67 s (32 atoms, 96 k-points) on 16 vCPUs (Intel Xeon).", "Together these used 2.6 vCPU-hours.", "These runs were for 3 cuts of its faces together."]}}